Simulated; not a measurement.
{"material": "amorphous Zn₀.₆Ba₀.₄O₁ on GaN", "family": "amorphous insulators on GaN and silicon carbide", "design": {"channel": "GaN", "host": "Zn", "guest": "Ba", "share": 0.4, "nitrogen": 0}, "what": "one periodic stack of amorphous Zn₀.₆Ba₀.₄O₁ and GaN(0001), with two interfaces", "formula": "Ba24Ga120Zn36H18N120O69", "method": "Quenched from the melt with the learned potential PET-MAD, and partly relaxed in r²SCAN with the channel's inner planes held. The barriers use this stack's line-up, HSE06 edges for the channel, and dielectric-dependent PBE0 edges for the vibrating glass. The channel is two mirrored halves, whose backs are capped with hydrogen and face each other across a gap.", "check_against_measurements": {"summary": "Barriers for holes were compared with 18 photoemission values from three groups, mostly of simple oxides on GaN. A change of insulator within one group's values was 0.63 eV off, against 1.03 eV for predicting no change, but among the metal oxides alone it was hardly better than predicting no change. Barriers for electrons failed the same check (1.6 eV off, no better than no change), and oxynitrides, the interface's own dipole and the other properties are unchecked.", "properties": {"barrier for holes": {"bar": "missed, with an error in a change of 0.63 eV, where 0.5 was allowed and predicting no change gives 1.03", "least_change_taken_as_resolved": "0.65 eV"}}, "failed": {"barrier for electrons": "an error in a change of 1.63 eV, against a bar of 0.50 and 1.60 for predicting no change"}}, "known_limit": "Against 12 measured cases on GaN and SiC, ten of this method's conduction edges were within about 0.8 eV, as often high as low. MgO's was about 3 eV too low, and that of an oxide of Al and Ti 1.5 eV too high. So a change in the barrier for electrons between insulators was no better than predicting none.", "caveats": ["By our own rule, a cell is partly crystallised if its cations' strongest Bragg peak is over half a perfect crystal's. Glassy ones have 0.15 to 0.4 of it, and some lie between.", "The hybrid's gaps of these glasses can miss those of real films by about 2 eV either way. Silica's is 9.9 eV against a measured 8.9 (Afanas'ev and Stesmans, 2000), and MgO's barriers on GaN are 2.3 eV for holes and 0.1 for electrons, against a measured 1.2 and 2.8 (Supardan and colleagues, 2019)."], "against_photoemission": "This very pair wasn't compared. In the check's ZnO on GaN, the barrier for holes is 0.71 eV below one group's measured value. This design may miss by another amount.", "quench_ps": 13.8, "partly_crystallised": false, "strongest_bragg_peak_of_the_cations": 0.192, "barriers_ev": {"electrons": 0.579, "holes": 0.269}, "r2scan_gap_at_one_k_point_ev": 1.926, "largest_force_left_ev_angstrom": 0.214, "structure_from_learned_potential": {"lattice_angstrom": [[9.567, 5.524, 0.0], [-9.567, 5.524, 0.0], [0.0, 0.0, 52.097]], "sites_fractional": [["Ga", 0.9992, 0.5038, 0.5381], ["Ga", 0.1671, 0.8371, 0.5384], ["Ga", 0.0004, 0.0004, 0.5388], ["Ga", 0.1647, 0.336, 0.5399], ["Ga", 0.3335, 0.6699, 0.5391], ["Ga", 0.3363, 0.1717, 0.5375], ["Ga", 0.501, 0.5024, 0.531], ["Ga", 0.6681, 0.8387, 0.5391], ["Ga", 0.4983, 0.0007, 0.5378], ["Ga", 0.6701, 0.3367, 0.5397], ["Ga", 0.8355, 0.6707, 0.5399], ["Ga", 0.8331, 0.167, 0.5382], ["N", 0.1673, 0.6691, 0.5262], ["N", 0.334, 0.0039, 0.5257], ["N", 0.1672, 0.1709, 0.5266], ["N", 0.3317, 0.5006, 0.5266], ["N", 0.5003, 0.8346, 0.5262], ["N", 0.5046, 0.3369, 0.5257], ["N", 0.6678, 0.6714, 0.5263], ["N", 0.8349, 0.0017, 0.5262], ["N", 0.6666, 0.1685, 0.5265], ["N", 0.8327, 0.5031, 0.5262], ["N", 0.0, 0.8354, 0.5262], ["N", 1.0, 0.3358, 0.5266], ["Ga", 0.1666, 0.6672, 0.4888], ["Ga", 0.3331, 0.9998, 0.4885], ["Ga", 0.1662, 0.167, 0.489], ["Ga", 0.3306, 0.4999, 0.4881], ["Ga", 0.5002, 0.8335, 0.4888], ["Ga", 0.5009, 0.3317, 0.4877], ["Ga", 0.6696, 0.6698, 0.4881], ["Ga", 0.8339, 0.0004, 0.4888], ["Ga", 0.6668, 0.1669, 0.4889], ["Ga", 0.8332, 0.5005, 0.489], ["Ga", 0.0002, 0.8337, 0.4889], ["Ga", 0.9999, 0.3336, 0.4889], ["N", 0.0, 0.5, 0.4764], ["N", 0.1667, 0.8333, 0.4764], ["N", 0.0, 0.0, 0.4764], ["N", 0.1667, 0.3333, 0.4764], ["N", 0.3333, 0.6667, 0.4764], ["N", 0.3333, 0.1667, 0.4764], ["N", 0.5, 0.5, 0.4764], ["N", 0.6667, 0.8333, 0.4764], ["N", 0.5, 0.0, 0.4764], ["N", 0.6667, 0.3333, 0.4764], ["N", 0.8333, 0.6667, 0.4764], ["N", 0.8333, 0.1667, 0.4764], ["Ga", 0.0, 0.5, 0.4389], ["Ga", 0.1667, 0.8333, 0.4389], ["Ga", 0.0, 0.0, 0.4389], ["Ga", 0.1667, 0.3333, 0.4389], ["Ga", 0.3333, 0.6667, 0.4389], ["Ga", 0.3333, 0.1667, 0.4389], ["Ga", 0.5, 0.5, 0.4389], ["Ga", 0.6667, 0.8333, 0.4389], ["Ga", 0.5, 0.0, 0.4389], ["Ga", 0.6667, 0.3333, 0.4389], ["Ga", 0.8333, 0.6667, 0.4389], ["Ga", 0.8333, 0.1667, 0.4389], ["N", 0.1667, 0.6667, 0.4266], ["N", 0.3333, 1.0, 0.4266], ["N", 0.1667, 0.1667, 0.4266], ["N", 0.3333, 0.5, 0.4266], ["N", 0.5, 0.8333, 0.4266], ["N", 0.5, 0.3333, 0.4266], ["N", 0.6667, 0.6667, 0.4266], ["N", 0.8333, 1.0, 0.4266], ["N", 0.6667, 0.1667, 0.4266], ["N", 0.8333, 0.5, 0.4266], ["N", 0.0, 0.8333, 0.4266], ["N", 1.0, 0.3333, 0.4266], ["Ga", 0.1667, 0.6667, 0.389], ["Ga", 0.3333, 1.0, 0.389], ["Ga", 0.1667, 0.1667, 0.389], ["Ga", 0.3333, 0.5, 0.389], ["Ga", 0.5, 0.8333, 0.389], ["Ga", 0.5, 0.3333, 0.389], ["Ga", 0.6667, 0.6667, 0.389], ["Ga", 0.8333, 1.0, 0.389], ["Ga", 0.6667, 0.1667, 0.389], ["Ga", 0.8333, 0.5, 0.389], ["Ga", 0.0, 0.8333, 0.389], ["Ga", 1.0, 0.3333, 0.389], ["N", 0.0, 0.5, 0.3767], ["N", 0.1667, 0.8333, 0.3767], ["N", 0.0, 0.0, 0.3767], ["N", 0.1667, 0.3333, 0.3767], ["N", 0.3333, 0.6667, 0.3767], ["N", 0.3333, 0.1667, 0.3767], ["N", 0.5, 0.5, 0.3767], ["N", 0.6667, 0.8333, 0.3767], ["N", 0.5, 0.0, 0.3767], ["N", 0.6667, 0.3333, 0.3767], ["N", 0.8333, 0.6667, 0.3767], ["N", 0.8333, 0.1667, 0.3767], ["Ga", 0.0, 0.5, 0.3392], ["Ga", 0.1667, 0.8333, 0.3392], ["Ga", 0.0, 0.0, 0.3392], ["Ga", 0.1667, 0.3333, 0.3392], ["Ga", 0.3333, 0.6667, 0.3392], ["Ga", 0.3333, 0.1667, 0.3392], ["Ga", 0.5, 0.5, 0.3392], ["Ga", 0.6667, 0.8333, 0.3392], ["Ga", 0.5, 0.0, 0.3392], ["Ga", 0.6667, 0.3333, 0.3392], ["Ga", 0.8333, 0.6667, 0.3392], ["Ga", 0.8333, 0.1667, 0.3392], ["N", 0.1667, 0.6667, 0.3269], ["N", 0.3333, 1.0, 0.3269], ["N", 0.1667, 0.1667, 0.3269], ["N", 0.3333, 0.5, 0.3269], ["N", 0.5, 0.8333, 0.3269], ["N", 0.5, 0.3333, 0.3269], ["N", 0.6667, 0.6667, 0.3269], ["N", 0.8333, 1.0, 0.3269], ["N", 0.6667, 0.1667, 0.3269], ["N", 0.8333, 0.5, 0.3269], ["N", 0.0, 0.8333, 0.3269], ["N", 1.0, 0.3333, 0.3269], ["H", 0.3333, 1.0, 0.3073], ["H", 0.1667, 0.1667, 0.3073], ["H", 0.3333, 0.5, 0.3073], ["H", 0.5, 0.8333, 0.3073], ["H", 0.6667, 0.6667, 0.3073], ["H", 0.6667, 0.1667, 0.3073], ["H", 0.8333, 0.5, 0.3073], ["H", 0.0, 0.8333, 0.3073], ["H", 1.0, 0.3333, 0.3073], ["Ga", 0.9989, 0.4953, 0.9991], ["Ga", 0.1683, 0.8349, 0.999], ["Ga", 0.0015, 0.9996, 0.9991], ["Ga", 0.167, 0.3339, 0.9996], ["Ga", 0.3354, 0.6667, 0.0001], ["Ga", 0.3352, 0.1667, 0.9999], ["Ga", 0.4983, 0.5006, 0.9985], ["Ga", 0.6674, 0.8335, 0.01], ["Ga", 0.5002, 0.9981, 0.0018], ["Ga", 0.6663, 0.3368, 0.9979], ["Ga", 0.8349, 0.6677, 0.9981], ["Ga", 0.8319, 0.1651, 0.0005], ["N", 0.1662, 0.6659, 0.0114], ["N", 0.3339, 0.9996, 0.0126], ["N", 0.1667, 0.167, 0.012], ["N", 0.3325, 0.4996, 0.0122], ["N", 0.4987, 0.8311, 0.0142], ["N", 0.5017, 0.3361, 0.0117], ["N", 0.6678, 0.6654, 0.0127], ["N", 0.836, 0.0009, 0.0131], ["N", 0.6666, 0.1696, 0.0122], ["N", 0.8336, 0.5004, 0.0111], ["N", 0.0008, 0.8333, 0.0118], ["N", 0.9993, 0.33, 0.0126], ["Ga", 0.166, 0.6666, 0.0492], ["Ga", 0.3325, 0.9999, 0.0498], ["Ga", 0.1671, 0.1672, 0.0494], ["Ga", 0.3333, 0.4996, 0.0495], ["Ga", 0.497, 0.8328, 0.0516], ["Ga", 0.5006, 0.3335, 0.0492], ["Ga", 0.6669, 0.6628, 0.0506], ["Ga", 0.837, 0.0033, 0.051], ["Ga", 0.667, 0.1682, 0.0496], ["Ga", 0.8333, 0.4996, 0.049], ["Ga", 0.0002, 0.8331, 0.0492], ["Ga", 0.0007, 0.3337, 0.0497], ["N", 0.0, 0.5, 0.0621], ["N", 0.1667, 0.8333, 0.0621], ["N", 0.0, 0.0, 0.0621], ["N", 0.1667, 0.3333, 0.0621], ["N", 0.3333, 0.6667, 0.0621], ["N", 0.3333, 0.1667, 0.0621], ["N", 0.5, 0.5, 0.0621], ["N", 0.6667, 0.8333, 0.0621], ["N", 0.5, 0.0, 0.0621], ["N", 0.6667, 0.3333, 0.0621], ["N", 0.8333, 0.6667, 0.0621], ["N", 0.8333, 0.1667, 0.0621], ["Ga", 0.0, 0.5, 0.0997], ["Ga", 0.1667, 0.8333, 0.0997], ["Ga", 0.0, 0.0, 0.0997], ["Ga", 0.1667, 0.3333, 0.0997], ["Ga", 0.3333, 0.6667, 0.0997], ["Ga", 0.3333, 0.1667, 0.0997], ["Ga", 0.5, 0.5, 0.0997], ["Ga", 0.6667, 0.8333, 0.0997], ["Ga", 0.5, 0.0, 0.0997], ["Ga", 0.6667, 0.3333, 0.0997], ["Ga", 0.8333, 0.6667, 0.0997], ["Ga", 0.8333, 0.1667, 0.0997], ["N", 0.1667, 0.6667, 0.112], ["N", 0.3333, 1.0, 0.112], ["N", 0.1667, 0.1667, 0.112], ["N", 0.3333, 0.5, 0.112], ["N", 0.5, 0.8333, 0.112], ["N", 0.5, 0.3333, 0.112], ["N", 0.6667, 0.6667, 0.112], ["N", 0.8333, 1.0, 0.112], ["N", 0.6667, 0.1667, 0.112], ["N", 0.8333, 0.5, 0.112], ["N", 0.0, 0.8333, 0.112], ["N", 1.0, 0.3333, 0.112], ["Ga", 0.1667, 0.6667, 0.1496], ["Ga", 0.3333, 1.0, 0.1496], ["Ga", 0.1667, 0.1667, 0.1496], ["Ga", 0.3333, 0.5, 0.1496], ["Ga", 0.5, 0.8333, 0.1496], ["Ga", 0.5, 0.3333, 0.1496], ["Ga", 0.6667, 0.6667, 0.1496], ["Ga", 0.8333, 1.0, 0.1496], ["Ga", 0.6667, 0.1667, 0.1496], ["Ga", 0.8333, 0.5, 0.1496], ["Ga", 0.0, 0.8333, 0.1496], ["Ga", 1.0, 0.3333, 0.1496], ["N", 0.0, 0.5, 0.1618], ["N", 0.1667, 0.8333, 0.1618], ["N", 0.0, 0.0, 0.1618], ["N", 0.1667, 0.3333, 0.1618], ["N", 0.3333, 0.6667, 0.1618], ["N", 0.3333, 0.1667, 0.1618], ["N", 0.5, 0.5, 0.1618], ["N", 0.6667, 0.8333, 0.1618], ["N", 0.5, 0.0, 0.1618], ["N", 0.6667, 0.3333, 0.1618], ["N", 0.8333, 0.6667, 0.1618], ["N", 0.8333, 0.1667, 0.1618], ["Ga", 0.0, 0.5, 0.1994], ["Ga", 0.1667, 0.8333, 0.1994], ["Ga", 0.0, 0.0, 0.1994], ["Ga", 0.1667, 0.3333, 0.1994], ["Ga", 0.3333, 0.6667, 0.1994], ["Ga", 0.3333, 0.1667, 0.1994], ["Ga", 0.5, 0.5, 0.1994], ["Ga", 0.6667, 0.8333, 0.1994], ["Ga", 0.5, 0.0, 0.1994], ["Ga", 0.6667, 0.3333, 0.1994], ["Ga", 0.8333, 0.6667, 0.1994], ["Ga", 0.8333, 0.1667, 0.1994], ["N", 0.1667, 0.6667, 0.2117], ["N", 0.3333, 1.0, 0.2117], ["N", 0.1667, 0.1667, 0.2117], ["N", 0.3333, 0.5, 0.2117], ["N", 0.5, 0.8333, 0.2117], ["N", 0.5, 0.3333, 0.2117], ["N", 0.6667, 0.6667, 0.2117], ["N", 0.8333, 1.0, 0.2117], ["N", 0.6667, 0.1667, 0.2117], ["N", 0.8333, 0.5, 0.2117], ["N", 0.0, 0.8333, 0.2117], ["N", 1.0, 0.3333, 0.2117], ["H", 0.3333, 1.0, 0.2313], ["H", 0.1667, 0.1667, 0.2313], ["H", 0.3333, 0.5, 0.2313], ["H", 0.5, 0.8333, 0.2313], ["H", 0.6667, 0.6667, 0.2313], ["H", 0.6667, 0.1667, 0.2313], ["H", 0.8333, 0.5, 0.2313], ["H", 0.0, 0.8333, 0.2313], ["H", 1.0, 0.3333, 0.2313], ["Ba", 0.6463, 0.7645, 0.9461], ["Ba", 0.0285, 0.8969, 0.8162], ["O", 0.1485, 0.2753, 0.664], ["Zn", 0.6628, 0.1632, 0.5886], ["O", 0.9987, 0.001, 0.9636], ["O", 0.8006, 0.6304, 0.6868], ["O", 0.7382, 0.4589, 0.8738], ["O", 0.1536, 0.6858, 0.6237], ["Zn", 0.2884, 0.0314, 0.9378], ["O", 0.925, 0.7998, 0.8608], ["Ba", 0.0289, 0.8482, 0.6137], ["Zn", 0.2724, 0.5216, 0.8513], ["O", 0.1707, 0.5748, 0.7879], ["Zn", 0.3478, 0.8381, 0.949], ["Zn", 0.6022, 0.5071, 0.6775], ["O", 0.1304, 0.8356, 0.6753], ["Zn", 0.7967, 0.2004, 0.6393], ["O", 0.3531, 0.683, 0.9646], ["O", 0.4927, 0.0003, 0.5738], ["Zn", 0.7392, 0.8559, 0.7811], ["O", 0.9654, 0.3459, 0.6253], ["Ba", 0.9468, 0.4431, 0.7593], ["O", 0.368, 0.0918, 0.7297], ["O", 0.8859, 0.2524, 0.7946], ["O", 0.5018, 0.7861, 0.6238], ["O", 0.6764, 0.335, 0.5749], ["O", 0.5488, 0.1401, 0.7866], ["Zn", 0.8848, 0.1079, 0.8154], ["O", 0.7044, 0.0775, 0.7419], ["O", 0.8329, 0.6809, 0.9633], ["O", 0.0011, 0.4675, 0.9642], ["Ba", 0.5398, 0.505, 0.8627], ["O", 0.826, 0.6695, 0.5744], ["O", 0.3654, 0.8371, 0.7566], ["Zn", 0.4108, 0.6173, 0.6822], ["Zn", 0.4958, 0.8367, 0.5897], ["O", 0.9946, 0.2647, 0.9118], ["Ba", 0.9577, 0.5421, 0.6565], ["Zn", 0.8426, 0.0077, 0.5914], ["O", 0.0063, 0.0098, 0.5745], ["O", 0.2316, 0.1455, 0.9175], ["O", 0.9472, 0.977, 0.6851], ["Zn", 0.4341, 0.0344, 0.7583], ["O", 0.7856, 0.5428, 0.6239], ["Zn", 0.2795, 0.1754, 0.749], ["O", 0.8308, 0.1647, 0.5743], ["O", 0.6719, 0.8536, 0.5743], ["Zn", 0.1861, 0.7549, 0.774], ["O", 0.2165, 0.2714, 0.7228], ["Zn", 0.9722, 0.1161, 0.6567], ["Ba", 0.1998, 0.7957, 0.887], ["O", 0.371, 0.9459, 0.9192], ["Zn", 0.9713, 0.2745, 0.9473], ["O", 0.2857, 0.0518, 0.6216], ["Ba", 0.4844, 0.3637, 0.9322], ["O", 0.8108, 0.1382, 0.6721], ["Zn", 0.651, 0.1536, 0.9566], ["Zn", 0.8712, 0.609, 0.8544], ["O", 0.665, 0.3277, 0.9615], ["Zn", 0.0041, 0.8394, 0.9494], ["Ba", 0.6837, 0.8679, 0.6635], ["Ba", 0.5549, 0.8176, 0.7344], ["O", 0.207, 0.8363, 0.8078], ["O", 0.6492, 0.662, 0.904], ["Ba", 0.2094, 0.7388, 0.7109], ["O", 0.3344, 0.6695, 0.5741], ["O", 0.5152, 0.9774, 0.9672], ["O", 0.1568, 0.589, 0.9161], ["Ba", 0.3672, 0.8888, 0.6466], ["Zn", 0.8315, 0.5105, 0.5902], ["O", 0.2187, 0.5659, 0.676], ["Zn", 0.1579, 0.1698, 0.9497], ["Zn", 0.389, 0.43, 0.7316], ["O", 0.1272, 0.0742, 0.7723], ["O", 0.5099, 0.573, 0.7101], ["O", 0.1559, 0.3327, 0.576], ["Zn", 0.7091, 0.1187, 0.7772], ["O", 0.7075, 0.9655, 0.8043], ["O", 0.1786, 0.8448, 0.5735], ["Ba", 0.1832, 0.3324, 0.7954], ["Ba", 0.9431, 0.1166, 0.7247], ["O", 0.332, 0.1724, 0.965], ["O", 0.1776, 0.8479, 0.9634], ["Zn", 0.8338, 0.7464, 0.8935], ["Ba", 0.8782, 0.5211, 0.9289], ["Ba", 0.0649, 0.1254, 0.8826], ["O", 0.2329, 0.6625, 0.8489], ["O", 0.5899, 0.4181, 0.8103], ["Ba", 0.2655, 0.142, 0.6841], ["O", 0.8136, 0.1412, 0.9652], ["O", 0.6213, 0.1362, 0.6243], ["Ba", 0.7411, 0.6184, 0.736], ["O", 0.0363, 0.733, 0.7504], ["O", 0.1625, 0.3377, 0.9633], ["Zn", 0.566, 0.3233, 0.7759], ["O", 0.41, 0.3689, 0.7659], ["Zn", 0.9543, 0.8127, 0.6831], ["O", 0.5705, 0.6841, 0.7759], ["O", 0.3474, 0.1896, 0.5726], ["Zn", 0.1516, 0.4354, 0.9005], ["O", 0.991, 0.7859, 0.9141], ["O", 0.8511, 0.8747, 0.7533], ["O", 0.4659, 0.8178, 0.6899], ["Zn", 0.1113, 0.6327, 0.8197], ["Ba", 0.6466, 0.6677, 0.6088], ["Zn", 0.1107, 0.3772, 0.6898], ["Ba", 0.668, 0.2295, 0.7071], ["Zn", 0.039, 0.9004, 0.7562], ["O", 0.8777, 0.9831, 0.6265], ["Ba", 0.7234, 0.3164, 0.8277], ["Zn", 0.1769, 0.1738, 0.5834], ["O", 0.5072, 0.5708, 0.6543], ["Zn", 0.1723, 0.6753, 0.5881], ["Zn", 0.9886, 0.3375, 0.5896], ["Zn", 0.1882, 0.535, 0.9501], ["Zn", 0.5169, 0.5245, 0.796], ["Ba", 0.5265, 0.3, 0.6259], ["O", 0.3914, 0.5281, 0.8237], ["O", 0.2668, 0.4043, 0.8778], ["O", 0.998, 0.5069, 0.5739], ["O", 0.7004, 0.3867, 0.7486], ["Ba", 0.4254, 0.7838, 0.8076], ["O", 0.989, 0.3824, 0.7144], ["O", 0.538, 0.3107, 0.6749], ["O", 0.0404, 0.1348, 0.832], ["Ba", 0.2483, 0.4964, 0.6298], ["O", 0.5098, 0.5271, 0.9643], ["O", 0.9187, 0.5662, 0.8229], ["Zn", 0.3351, 0.0191, 0.5882]]}, "structure_after_r2scan": {"lattice_angstrom": [[9.567, 5.524, 0.0], [-9.567, 5.524, 0.0], [0.0, 0.0, 52.097]], "sites_fractional": [["Ga", 0.9989, 0.5025, 0.5387], ["Ga", 0.1665, 0.8364, 0.5386], ["Ga", 0.0018, 0.0016, 0.5396], ["Ga", 0.1643, 0.3312, 0.5417], ["Ga", 0.3327, 0.6684, 0.5394], ["Ga", 0.3355, 0.1725, 0.5373], ["Ga", 0.5003, 0.5013, 0.5314], ["Ga", 0.6675, 0.8388, 0.5394], ["Ga", 0.4968, 0.0003, 0.5381], ["Ga", 0.6693, 0.3363, 0.5396], ["Ga", 0.8352, 0.6705, 0.54], ["Ga", 0.8322, 0.1662, 0.5387], ["N", 0.1667, 0.6683, 0.5264], ["N", 0.3331, 0.0033, 0.5257], ["N", 0.1663, 0.1701, 0.5264], ["N", 0.33, 0.4983, 0.5271], ["N", 0.4994, 0.8344, 0.5264], ["N", 0.5053, 0.3371, 0.5252], ["N", 0.6671, 0.6712, 0.5265], ["N", 0.8348, 0.0016, 0.5265], ["N", 0.6659, 0.1675, 0.5266], ["N", 0.8332, 0.5028, 0.5264], ["N", 0.9998, 0.8355, 0.5264], ["N", 0.0008, 0.3347, 0.5273], ["Ga", 0.1663, 0.667, 0.4891], ["Ga", 0.3331, 0.9998, 0.4886], ["Ga", 0.1657, 0.1671, 0.4892], ["Ga", 0.33, 0.4993, 0.4886], ["Ga", 0.5001, 0.8336, 0.489], ["Ga", 0.5012, 0.3319, 0.4878], ["Ga", 0.6694, 0.6697, 0.4884], ["Ga", 0.8341, 0.0006, 0.4891], ["Ga", 0.6667, 0.1667, 0.4891], ["Ga", 0.8334, 0.5005, 0.4892], ["Ga", 0.0002, 0.834, 0.4892], ["Ga", 0.0003, 0.3335, 0.4895], ["N", 0.0, 0.5, 0.4764], ["N", 0.1667, 0.8333, 0.4764], ["N", 0.0, 0.0, 0.4764], ["N", 0.1667, 0.3333, 0.4764], ["N", 0.3333, 0.6667, 0.4764], ["N", 0.3333, 0.1667, 0.4764], ["N", 0.5, 0.5, 0.4764], ["N", 0.6667, 0.8333, 0.4764], ["N", 0.5, 0.0, 0.4764], ["N", 0.6667, 0.3333, 0.4764], ["N", 0.8333, 0.6667, 0.4764], ["N", 0.8333, 0.1667, 0.4764], ["Ga", 0.0, 0.5, 0.4389], ["Ga", 0.1667, 0.8333, 0.4389], ["Ga", 0.0, 0.0, 0.4389], ["Ga", 0.1667, 0.3333, 0.4389], ["Ga", 0.3333, 0.6667, 0.4389], ["Ga", 0.3333, 0.1667, 0.4389], ["Ga", 0.5, 0.5, 0.4389], ["Ga", 0.6667, 0.8333, 0.4389], ["Ga", 0.5, 0.0, 0.4389], ["Ga", 0.6667, 0.3333, 0.4389], ["Ga", 0.8333, 0.6667, 0.4389], ["Ga", 0.8333, 0.1667, 0.4389], ["N", 0.1667, 0.6667, 0.4266], ["N", 0.3333, 1.0, 0.4266], ["N", 0.1667, 0.1667, 0.4266], ["N", 0.3333, 0.5, 0.4266], ["N", 0.5, 0.8333, 0.4266], ["N", 0.5, 0.3333, 0.4266], ["N", 0.6667, 0.6667, 0.4266], ["N", 0.8333, 1.0, 0.4266], ["N", 0.6667, 0.1667, 0.4266], ["N", 0.8333, 0.5, 0.4266], ["N", 0.0, 0.8333, 0.4266], ["N", 1.0, 0.3333, 0.4266], ["Ga", 0.1667, 0.6667, 0.389], ["Ga", 0.3333, 1.0, 0.389], ["Ga", 0.1667, 0.1667, 0.389], ["Ga", 0.3333, 0.5, 0.389], ["Ga", 0.5, 0.8333, 0.389], ["Ga", 0.5, 0.3333, 0.389], ["Ga", 0.6667, 0.6667, 0.389], ["Ga", 0.8333, 1.0, 0.389], ["Ga", 0.6667, 0.1667, 0.389], ["Ga", 0.8333, 0.5, 0.389], ["Ga", 0.0, 0.8333, 0.389], ["Ga", 1.0, 0.3333, 0.389], ["N", 0.0, 0.5, 0.3767], ["N", 0.1667, 0.8333, 0.3767], ["N", 0.0, 0.0, 0.3767], ["N", 0.1667, 0.3333, 0.3767], ["N", 0.3333, 0.6667, 0.3767], ["N", 0.3333, 0.1667, 0.3767], ["N", 0.5, 0.5, 0.3767], ["N", 0.6667, 0.8333, 0.3767], ["N", 0.5, 0.0, 0.3767], ["N", 0.6667, 0.3333, 0.3767], ["N", 0.8333, 0.6667, 0.3767], ["N", 0.8333, 0.1667, 0.3767], ["Ga", 0.0, 0.5, 0.3392], ["Ga", 0.1667, 0.8333, 0.3392], ["Ga", 0.0, 0.0, 0.3392], ["Ga", 0.1667, 0.3333, 0.3392], ["Ga", 0.3333, 0.6667, 0.3392], ["Ga", 0.3333, 0.1667, 0.3392], ["Ga", 0.5, 0.5, 0.3392], ["Ga", 0.6667, 0.8333, 0.3392], ["Ga", 0.5, 0.0, 0.3392], ["Ga", 0.6667, 0.3333, 0.3392], ["Ga", 0.8333, 0.6667, 0.3392], ["Ga", 0.8333, 0.1667, 0.3392], ["N", 0.1667, 0.6667, 0.3269], ["N", 0.3333, 1.0, 0.3269], ["N", 0.1667, 0.1667, 0.3269], ["N", 0.3333, 0.5, 0.3269], ["N", 0.5, 0.8333, 0.3269], ["N", 0.5, 0.3333, 0.3269], ["N", 0.6667, 0.6667, 0.3269], ["N", 0.8333, 1.0, 0.3269], ["N", 0.6667, 0.1667, 0.3269], ["N", 0.8333, 0.5, 0.3269], ["N", 0.0, 0.8333, 0.3269], ["N", 1.0, 0.3333, 0.3269], ["H", 0.3333, 1.0, 0.3073], ["H", 0.1667, 0.1667, 0.3073], ["H", 0.3333, 0.5, 0.3073], ["H", 0.5, 0.8333, 0.3073], ["H", 0.6667, 0.6667, 0.3073], ["H", 0.6667, 0.1667, 0.3073], ["H", 0.8333, 0.5, 0.3073], ["H", 0.0, 0.8333, 0.3073], ["H", 1.0, 0.3333, 0.3073], ["Ga", 0.9984, 0.4932, 0.999], ["Ga", 0.1681, 0.8329, 0.9987], ["Ga", 0.9999, 0.9952, 0.9989], ["Ga", 0.166, 0.3309, 0.9993], ["Ga", 0.3339, 0.6645, 0.9998], ["Ga", 0.3345, 0.1642, 0.9995], ["Ga", 0.4984, 0.5004, 0.9983], ["Ga", 0.6664, 0.8319, 0.0085], ["Ga", 0.4981, 0.996, 0.0013], ["Ga", 0.6651, 0.3355, 0.9976], ["Ga", 0.8355, 0.6651, 0.9985], ["Ga", 0.8314, 0.1636, 0.0003], ["N", 0.1654, 0.664, 0.0114], ["N", 0.3329, 0.9977, 0.0126], ["N", 0.1655, 0.164, 0.0117], ["N", 0.3315, 0.4975, 0.012], ["N", 0.498, 0.8296, 0.0138], ["N", 0.5005, 0.3346, 0.0115], ["N", 0.6684, 0.6648, 0.0126], ["N", 0.8355, 0.9991, 0.0128], ["N", 0.6656, 0.1676, 0.012], ["N", 0.8329, 0.4975, 0.0112], ["N", 0.0011, 0.8311, 0.0119], ["N", 0.9991, 0.328, 0.0125], ["Ga", 0.1659, 0.6664, 0.0491], ["Ga", 0.3323, 0.9997, 0.0497], ["Ga", 0.1669, 0.1668, 0.0492], ["Ga", 0.333, 0.4993, 0.0493], ["Ga", 0.4973, 0.8327, 0.0511], ["Ga", 0.5004, 0.3333, 0.049], ["Ga", 0.667, 0.6634, 0.0503], ["Ga", 0.8366, 0.0027, 0.0506], ["Ga", 0.6667, 0.168, 0.0494], ["Ga", 0.8332, 0.4992, 0.0489], ["Ga", 0.0004, 0.833, 0.0492], ["Ga", 0.0007, 0.3334, 0.0496], ["N", 0.0, 0.5, 0.0621], ["N", 0.1667, 0.8333, 0.0621], ["N", 0.0, 0.0, 0.0621], ["N", 0.1667, 0.3333, 0.0621], ["N", 0.3333, 0.6667, 0.0621], ["N", 0.3333, 0.1667, 0.0621], ["N", 0.5, 0.5, 0.0621], ["N", 0.6667, 0.8333, 0.0621], ["N", 0.5, 0.0, 0.0621], ["N", 0.6667, 0.3333, 0.0621], ["N", 0.8333, 0.6667, 0.0621], ["N", 0.8333, 0.1667, 0.0621], ["Ga", 0.0, 0.5, 0.0997], ["Ga", 0.1667, 0.8333, 0.0997], ["Ga", 0.0, 0.0, 0.0997], ["Ga", 0.1667, 0.3333, 0.0997], ["Ga", 0.3333, 0.6667, 0.0997], ["Ga", 0.3333, 0.1667, 0.0997], ["Ga", 0.5, 0.5, 0.0997], ["Ga", 0.6667, 0.8333, 0.0997], ["Ga", 0.5, 0.0, 0.0997], ["Ga", 0.6667, 0.3333, 0.0997], ["Ga", 0.8333, 0.6667, 0.0997], ["Ga", 0.8333, 0.1667, 0.0997], ["N", 0.1667, 0.6667, 0.112], ["N", 0.3333, 1.0, 0.112], ["N", 0.1667, 0.1667, 0.112], ["N", 0.3333, 0.5, 0.112], ["N", 0.5, 0.8333, 0.112], ["N", 0.5, 0.3333, 0.112], ["N", 0.6667, 0.6667, 0.112], ["N", 0.8333, 1.0, 0.112], ["N", 0.6667, 0.1667, 0.112], ["N", 0.8333, 0.5, 0.112], ["N", 0.0, 0.8333, 0.112], ["N", 1.0, 0.3333, 0.112], ["Ga", 0.1667, 0.6667, 0.1496], ["Ga", 0.3333, 1.0, 0.1496], ["Ga", 0.1667, 0.1667, 0.1496], ["Ga", 0.3333, 0.5, 0.1496], ["Ga", 0.5, 0.8333, 0.1496], ["Ga", 0.5, 0.3333, 0.1496], ["Ga", 0.6667, 0.6667, 0.1496], ["Ga", 0.8333, 1.0, 0.1496], ["Ga", 0.6667, 0.1667, 0.1496], ["Ga", 0.8333, 0.5, 0.1496], ["Ga", 0.0, 0.8333, 0.1496], ["Ga", 1.0, 0.3333, 0.1496], ["N", 0.0, 0.5, 0.1618], ["N", 0.1667, 0.8333, 0.1618], ["N", 0.0, 0.0, 0.1618], ["N", 0.1667, 0.3333, 0.1618], ["N", 0.3333, 0.6667, 0.1618], ["N", 0.3333, 0.1667, 0.1618], ["N", 0.5, 0.5, 0.1618], ["N", 0.6667, 0.8333, 0.1618], ["N", 0.5, 0.0, 0.1618], ["N", 0.6667, 0.3333, 0.1618], ["N", 0.8333, 0.6667, 0.1618], ["N", 0.8333, 0.1667, 0.1618], ["Ga", 0.0, 0.5, 0.1994], ["Ga", 0.1667, 0.8333, 0.1994], ["Ga", 0.0, 0.0, 0.1994], ["Ga", 0.1667, 0.3333, 0.1994], ["Ga", 0.3333, 0.6667, 0.1994], ["Ga", 0.3333, 0.1667, 0.1994], ["Ga", 0.5, 0.5, 0.1994], ["Ga", 0.6667, 0.8333, 0.1994], ["Ga", 0.5, 0.0, 0.1994], ["Ga", 0.6667, 0.3333, 0.1994], ["Ga", 0.8333, 0.6667, 0.1994], ["Ga", 0.8333, 0.1667, 0.1994], ["N", 0.1667, 0.6667, 0.2117], ["N", 0.3333, 1.0, 0.2117], ["N", 0.1667, 0.1667, 0.2117], ["N", 0.3333, 0.5, 0.2117], ["N", 0.5, 0.8333, 0.2117], ["N", 0.5, 0.3333, 0.2117], ["N", 0.6667, 0.6667, 0.2117], ["N", 0.8333, 1.0, 0.2117], ["N", 0.6667, 0.1667, 0.2117], ["N", 0.8333, 0.5, 0.2117], ["N", 0.0, 0.8333, 0.2117], ["N", 1.0, 0.3333, 0.2117], ["H", 0.3333, 1.0, 0.2313], ["H", 0.1667, 0.1667, 0.2313], ["H", 0.3333, 0.5, 0.2313], ["H", 0.5, 0.8333, 0.2313], ["H", 0.6667, 0.6667, 0.2313], ["H", 0.6667, 0.1667, 0.2313], ["H", 0.8333, 0.5, 0.2313], ["H", 0.0, 0.8333, 0.2313], ["H", 1.0, 0.3333, 0.2313], ["Ba", 0.6727, 0.7566, 0.9428], ["Ba", 0.1237, 0.9541, 0.821], ["O", 0.1329, 0.2694, 0.6654], ["Zn", 0.659, 0.1636, 0.5889], ["O", 0.9913, 0.9868, 0.9634], ["O", 0.7871, 0.6257, 0.6878], ["O", 0.7781, 0.501, 0.8692], ["O", 0.1509, 0.6867, 0.624], ["Zn", 0.2906, 0.0241, 0.937], ["O", 0.9495, 0.8009, 0.8574], ["Ba", 0.0132, 0.84, 0.6126], ["Zn", 0.2544, 0.4711, 0.8502], ["O", 0.1795, 0.5563, 0.7872], ["Zn", 0.3474, 0.8294, 0.9476], ["Zn", 0.5864, 0.4958, 0.6791], ["O", 0.1244, 0.8333, 0.6755], ["Zn", 0.7841, 0.1906, 0.6395], ["O", 0.3495, 0.6773, 0.9646], ["O", 0.4872, 0.9997, 0.5742], ["Zn", 0.7498, 0.8377, 0.7826], ["O", 0.9513, 0.3429, 0.6255], ["Ba", 0.9431, 0.4404, 0.7615], ["O", 0.3705, 0.0617, 0.7298], ["O", 0.8949, 0.2346, 0.7939], ["O", 0.4939, 0.7793, 0.624], ["O", 0.6757, 0.335, 0.5748], ["O", 0.5551, 0.1215, 0.7887], ["Zn", 0.8975, 0.0936, 0.8166], ["O", 0.6746, 0.0527, 0.7437], ["O", 0.8365, 0.6726, 0.9636], ["O", 0.0, 0.4613, 0.9644], ["Ba", 0.5312, 0.4673, 0.8609], ["O", 0.8229, 0.6669, 0.5744], ["O", 0.3727, 0.8164, 0.7585], ["Zn", 0.3952, 0.6029, 0.6829], ["Zn", 0.4934, 0.8392, 0.5903], ["O", 0.98, 0.2542, 0.9108], ["Ba", 0.9515, 0.5447, 0.6567], ["Zn", 0.8409, 0.0047, 0.5915], ["O", 0.0067, 0.0115, 0.5748], ["O", 0.2218, 0.1302, 0.9177], ["O", 0.9411, 0.9715, 0.6855], ["Zn", 0.4673, 0.0193, 0.7565], ["O", 0.7768, 0.5433, 0.6236], ["Zn", 0.2835, 0.1414, 0.7507], ["O", 0.8259, 0.1618, 0.5748], ["O", 0.6673, 0.8508, 0.5746], ["Zn", 0.1946, 0.7441, 0.7762], ["O", 0.2055, 0.2328, 0.7271], ["Zn", 0.9598, 0.1063, 0.657], ["Ba", 0.1787, 0.763, 0.8861], ["O", 0.3604, 0.9293, 0.9173], ["Zn", 0.9692, 0.2696, 0.9466], ["O", 0.2539, 0.0784, 0.617], ["Ba", 0.4667, 0.3647, 0.9313], ["O", 0.795, 0.1227, 0.6719], ["Zn", 0.6485, 0.1524, 0.9568], ["Zn", 0.8889, 0.6244, 0.8418], ["O", 0.6618, 0.3264, 0.9613], ["Zn", 0.0058, 0.828, 0.9481], ["Ba", 0.676, 0.8487, 0.6633], ["Ba", 0.5534, 0.7914, 0.7348], ["O", 0.2245, 0.8047, 0.812], ["O", 0.6481, 0.6203, 0.9036], ["Ba", 0.2212, 0.76, 0.7133], ["O", 0.3342, 0.6681, 0.5744], ["O", 0.5068, 0.9775, 0.9666], ["O", 0.1514, 0.5708, 0.9162], ["Ba", 0.3608, 0.8791, 0.6475], ["Zn", 0.829, 0.5075, 0.5906], ["O", 0.2041, 0.561, 0.6768], ["Zn", 0.1515, 0.1558, 0.9501], ["Zn", 0.3774, 0.3974, 0.7324], ["O", 0.1382, 0.0492, 0.7761], ["O", 0.4893, 0.5452, 0.7107], ["O", 0.154, 0.3221, 0.5778], ["Zn", 0.7158, 0.0996, 0.7792], ["O", 0.7199, 0.9498, 0.8057], ["O", 0.1781, 0.8442, 0.5737], ["Ba", 0.1823, 0.3221, 0.7919], ["Ba", 0.931, 0.1063, 0.725], ["O", 0.3283, 0.1643, 0.9646], ["O", 0.1778, 0.8431, 0.9632], ["Zn", 0.8287, 0.6948, 0.8873], ["Ba", 0.8719, 0.5065, 0.9288], ["Ba", 0.0494, 0.1027, 0.8845], ["O", 0.1686, 0.5774, 0.8529], ["O", 0.582, 0.3863, 0.8131], ["Ba", 0.2498, 0.1329, 0.685], ["O", 0.8109, 0.1382, 0.9651], ["O", 0.6065, 0.1301, 0.6243], ["Ba", 0.7315, 0.5988, 0.7375], ["O", 0.0439, 0.7218, 0.7524], ["O", 0.1599, 0.3284, 0.9629], ["Zn", 0.5662, 0.2988, 0.7778], ["O", 0.4126, 0.346, 0.7667], ["Zn", 0.9467, 0.8059, 0.6843], ["O", 0.5845, 0.6627, 0.7771], ["O", 0.3524, 0.1972, 0.5716], ["Zn", 0.1445, 0.4205, 0.8985], ["O", 0.9782, 0.7663, 0.9131], ["O", 0.8507, 0.8667, 0.7521], ["O", 0.462, 0.805, 0.6901], ["Zn", 0.107, 0.5963, 0.8193], ["Ba", 0.6221, 0.6488, 0.6064], ["Zn", 0.0843, 0.371, 0.689], ["Ba", 0.6634, 0.2193, 0.7077], ["Zn", 0.0276, 0.879, 0.7591], ["O", 0.869, 0.9763, 0.6267], ["Ba", 0.7413, 0.3052, 0.8285], ["Zn", 0.1828, 0.1649, 0.59], ["O", 0.4913, 0.5554, 0.6546], ["Zn", 0.1727, 0.6747, 0.5885], ["Zn", 0.9865, 0.3322, 0.5901], ["Zn", 0.1875, 0.5259, 0.9499], ["Zn", 0.517, 0.4969, 0.7967], ["Ba", 0.5225, 0.3025, 0.6275], ["O", 0.389, 0.5056, 0.8238], ["O", 0.269, 0.3794, 0.88], ["O", 0.9975, 0.5051, 0.5745], ["O", 0.693, 0.3692, 0.7492], ["Ba", 0.4342, 0.7562, 0.8073], ["O", 0.964, 0.3593, 0.7152], ["O", 0.5267, 0.2997, 0.6758], ["O", 0.0614, 0.1521, 0.8335], ["Ba", 0.2368, 0.4861, 0.631], ["O", 0.514, 0.5311, 0.9643], ["O", 0.9138, 0.5421, 0.8127], ["Zn", 0.3293, 0.0245, 0.5872]]}, "definitions": "The barrier for holes is the channel's valence edge less the insulator's, and that for electrons is the insulator's conduction edge less the channel's. By our own rule, the glass's valence edge passes over one filled level for every 20 anions, which in oxides usually puts it 0.2 to 0.7 eV under the highest, and with nitrogen can put it further. Its conduction edge passes over up to as many empty levels that are spread over fewer than ten atoms.", "run_times": ["r²SCAN and HSE06 on the channel's crystal (4 atoms): 11 s on 16 vCPUs (Intel Xeon).", "melt, quench and vibrations of the glass with PET-MAD, 6 runs (114 atoms): 1,185 to 1,468 s each on 4 vCPUs (AMD EPYC, Intel Xeon).", "r²SCAN relaxation of the glass in the DFT code, 6 runs (114 atoms): 325 to 1,140 s each on 16 vCPUs (Intel Xeon).", "levels of the glass in the DFT code, once with HSE06 and twice with dielectric-dependent PBE0, 6 runs (114 atoms): 638 to 1,813 s each on 16 vCPUs (Intel Xeon).", "melt and quench of the insulator on the channel with PET-MAD, 10 runs (297 atoms): 669 to 1,508 s each on 16 vCPUs (AMD EPYC, Intel Xeon).", "r²SCAN relaxation of the stack in the DFT code, 10 runs (387 atoms): 534 to 1,315 s each on 16 vCPUs (Intel Xeon)."]}